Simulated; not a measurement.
{"formula": "Ba2InBiAs", "space_group": "P2_1/m", "property": "relaxed structure and formation energy", "method": {"name": "r²SCAN+rVV10", "program": "dft"}, "notes": ["A learned potential took the relaxation's first steps, and DFT finished it. No distortion of lower symmetry was looked for, except any that an order of spins or orbitals brings, so the crystal may be unstable against one.", "The values with spin–orbit coupling rest on a further run, with no atom moved and the spins started along c. All the others leave it out.", "The hull is built from a list of measured and predicted phases of these elements, in the same method. Most of those were relaxed by a learned potential and then loosely by DFT, which in a few left the potential's cell as it was.", "Without spin–orbit coupling, which lowers free atoms of Tl, Pb, Bi and Po, the cohesive energy is too high.", "The states at the Fermi level are averaged over about 0.1 eV.", "A label such as Ba1 counts that element's sites, in the structure's order.", "The formation energy is relative to bcc Ba, fcc In, rhombohedral Bi and grey As.", "Our list of phases has no other structure of this formula, so none was compared."], "caution": "Some of these results are doubtful; see the notes after them.", "values": {"formation_energy_eV_per_atom": -0.959, "energy_above_hull_meV_per_atom": 99, "cohesive_energy_eV_per_atom": 3.5, "band_gap_eV": 0.0, "states_at_fermi_level_per_eV_per_atom": 0.44, "unenhanced_sommerfeld_coefficient_mJ_per_K2_per_mol_of_atoms": 1.05, "density_g_per_cm3": 5.81, "volume_Å3_per_atom": 38.47, "magnetic_order": "ferromagnetic", "kind_of_order_is_decided_in_this_method": false, "net_moment_μB_per_formula_unit": 0.42, "formation_energy_with_spin_orbit_eV_per_atom": -0.958, "band_gap_with_spin_orbit_eV": 0.0, "states_at_fermi_level_with_spin_orbit_per_eV_per_atom": 0.55, "dimensions_of_bonding": 3, "is_polar": false, "nearest_neighbours_Å": {"In–As": 2.57, "In–Bi": 2.94, "Ba–As": 3.12}, "neighbours": {"Ba1": "2 As at 3.21 Å (95° apart) and 3 Bi (2 at 3.75 and 1 at 3.81 Å) [1 more Bi at 4.42 Å]", "Ba2": "3 As (1 at 3.12 and 2 at 3.36 Å), 3 In (1 at 3.53 and 2 at 3.68 Å) and 2 Bi at 4.04 Å [1 more Bi at 4.42 Å]", "In": "1 As at 2.57 Å and 2 Bi at 2.94 Å", "Bi": "2 In at 2.94 Å (108° apart) and 5 Ba (2 at 3.75, 1 at 3.81 and 2 at 4.04 Å) [2 more Ba at 4.42 Å]", "As": "1 In at 2.57 Å and 5 Ba (1 at 3.12, 2 at 3.21 and 2 at 3.36 Å) [AsInBa₅ octahedron, angles 76 to 105°]"}, "lowest_mixture_of_other_formulas": [{"formula": "Ba3InBi3", "space_group": "Pnma", "share_of_atoms": 0.467, "formation_energy_eV_per_atom": -0.997, "structure_is_by_analogy": true}, {"formula": "BaInAs", "space_group": "Pnma", "share_of_atoms": 0.3, "formation_energy_eV_per_atom": -1.016, "structure_is_from": "OQMD"}, {"formula": "Ba3InAs3", "space_group": "Pnma", "share_of_atoms": 0.233, "formation_energy_eV_per_atom": -1.234, "structure_is_from": "the Materials Project"}], "energy_above_that_mixture_meV_per_atom": 99}, "structure": {"cell": {"a": 8.068, "b": 4.745, "c": 10.542, "beta": 107.56}, "sites": [["Ba", "2e", 0.208, 0.25, 0.3965], ["Ba", "2e", 0.2295, 0.25, 0.9791], ["In", "2e", 0.5049, 0.25, 0.7752], ["Bi", "2e", 0.7142, 0.25, 0.3158], ["As", "2e", 0.8357, 0.25, 0.8159]], "relaxed_in": "r²SCAN+rVV10", "before_relaxation": {"source": "a calculated one from the Alexandria database", "space_group": "P2_1/m", "cell": {"a": 8.159, "b": 4.863, "c": 10.6, "beta": 107.34}, "sites": [["Ba", "2e", 0.2081, 0.25, 0.3948], ["Ba", "2e", 0.2306, 0.25, 0.9815], ["In", "2e", 0.505, 0.25, 0.7707], ["Bi", "2e", 0.71, 0.25, 0.312], ["As", "2e", 0.8376, 0.25, 0.8165]]}}, "notes_on_the_results": {"notes": ["Through its 2 As, Ba1 shares an edge with 1 Ba, and corners with 6 Ba (Ba–As–Ba 95 to 165°). Through its 3 As, Ba2 shares edges with 3 Ba, and corners with 6 Ba (Ba–As–Ba 90 to 165°). That count leaves out In and Bi.", "The magnetic order is undecided, since no order with opposed spins was tried. DFT often gives a metal weak moments that the real one lacks, so this one's may not be real."], "on_the_method": {"known_error": "On compounds with a large volume per atom in our tests, it missed measured formation enthalpies by 0.06 eV per atom and volumes by 1.7% on average. Its competing phases and elements may have used any of our builds. Put on one zero, their energies agreed within 0.13 meV per atom in nine of ten, but about one magnetic run in fifty ended in another state."}}, "run_times": {"relaxation_and_ground_state": ["The learned potential PET-MAD, first guess at the structure, which DFT may not use (10 atoms): 10 s on 4 vCPUs (Intel Xeon).", "r²SCAN+rVV10 single point, 2 runs (10 atoms): 17 s (96 k-points, light settings) and 21 s (24 k-points, spin-polarised) on 4 vCPUs (AMD EPYC).", "r²SCAN+rVV10 single point, 2 runs (10 atoms, 96 k-points, spin-polarised, light settings): 12 to 15 s each on 16 vCPUs (AMD EPYC).", "r²SCAN+rVV10 relaxation, 2 runs (10 atoms, spin-polarised): 40 s (240 k-points, 5 steps) and 68 s (96 k-points, 9 steps) on 16 vCPUs (AMD EPYC).", "r²SCAN+rVV10 single point with band energies (10 atoms, 240 k-points, bands at 191 k-points, spin-polarised): 51 s on 16 vCPUs (AMD EPYC).", "r²SCAN+rVV10 single point with density of states (10 atoms, 50 k-points, 400-point k-mesh for the density of states, spin-polarised): 25 s on 16 vCPUs (AMD EPYC).", "r²SCAN+rVV10+SOC single point with density of states (10 atoms, 50 k-points, 400-point k-mesh for the density of states): 85 s on 16 vCPUs (AMD EPYC).", "Together these used 82 vCPU-minutes."]}}